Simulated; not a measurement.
{"material": "amorphous Si₀.₈Ti₀.₂O₂ on 4H-SiC", "family": "amorphous insulators on GaN and silicon carbide", "design": {"channel": "4H-SiC", "host": "Si", "guest": "Ti", "share": 0.2, "nitrogen": 0}, "what": "one periodic stack of amorphous Si₀.₈Ti₀.₂O₂ and 4H-SiC(0001), with two interfaces", "formula": "Ti7C120H24O82Si148", "method": "Quenched from the melt with the learned potential PET-MAD, and partly relaxed in r²SCAN with the channel's inner planes held. The barriers use this stack's line-up, HSE06 edges for the channel, and dielectric-dependent PBE0 edges for the vibrating glass. The channel is two mirrored halves, whose backs are capped with hydrogen and face each other across a gap.", "check_against_measurements": {"summary": "Barriers for holes were compared with 18 photoemission values from three groups, mostly of simple oxides on GaN. A change of insulator within one group's values was 0.63 eV off, against 1.03 eV for predicting no change, but among the metal oxides alone it was hardly better than predicting no change. Barriers for electrons failed the same check (1.6 eV off, no better than no change), and oxynitrides, the interface's own dipole and the other properties are unchecked.", "properties": {"barrier for holes": {"bar": "missed, with an error in a change of 0.63 eV, where 0.5 was allowed and predicting no change gives 1.03", "least_change_taken_as_resolved": "0.65 eV"}}, "failed": {"barrier for electrons": "an error in a change of 1.63 eV, against a bar of 0.50 and 1.60 for predicting no change"}}, "known_limit": "Against 12 measured cases on GaN and SiC, ten of this method's conduction edges were within about 0.8 eV, as often high as low. MgO's was about 3 eV too low, and that of an oxide of Al and Ti 1.5 eV too high. So a change in the barrier for electrons between insulators was no better than predicting none.", "caveats": ["By our own rule, a cell is partly crystallised if its cations' strongest Bragg peak is over half a perfect crystal's. Glassy ones have 0.15 to 0.4 of it, and some lie between.", "The hybrid's gaps of these glasses can miss those of real films by about 2 eV either way. Silica's is 9.9 eV against a measured 8.9 (Afanas'ev and Stesmans, 2000), and MgO's barriers on GaN are 2.3 eV for holes and 0.1 for electrons, against a measured 1.2 and 2.8 (Supardan and colleagues, 2019)."], "against_photoemission": "This very pair wasn't compared. In the check's SiO₂ on 4H-SiC, the insulator's conduction edge over the channel's valence edge is 0.13 eV above one group's measured value, and the barrier for holes is 0.88 eV above one group's measured value. This design may miss by another amount.", "quench_ps": 13.8, "partly_crystallised": false, "strongest_bragg_peak_of_the_cations": 0.224, "barriers_ev": {"electrons": 1.507, "holes": 3.113}, "r2scan_gap_at_one_k_point_ev": 2.871, "largest_force_left_ev_angstrom": 0.061, "structure_from_learned_potential": {"lattice_angstrom": [[9.228, 5.328, 0.0], [-9.228, 5.328, 0.0], [0.0, 0.0, 46.398]], "sites_fractional": [["Si", 0.9938, 0.5028, 0.5907], ["Si", 0.1706, 0.8372, 0.591], ["Si", 0.003, 0.0071, 0.5914], ["Si", 0.1654, 0.3378, 0.5875], ["Si", 0.3318, 0.6671, 0.5903], ["Si", 0.3297, 0.1703, 0.5876], ["Si", 0.4963, 0.5024, 0.5905], ["Si", 0.6605, 0.8313, 0.5919], ["Si", 0.4978, 0.0032, 0.5904], ["Si", 0.6586, 0.3269, 0.5911], ["Si", 0.8239, 0.6601, 0.5901], ["Si", 0.8348, 0.1721, 0.5929], ["C", 0.1647, 0.6676, 0.5778], ["C", 0.3322, 0.0029, 0.5763], ["C", 0.1629, 0.1685, 0.5746], ["C", 0.3327, 0.5031, 0.5757], ["C", 0.4976, 0.8357, 0.5773], ["C", 0.4991, 0.3369, 0.5769], ["C", 0.6636, 0.6683, 0.5768], ["C", 0.831, 0.0008, 0.5798], ["C", 0.667, 0.1666, 0.5773], ["C", 0.8262, 0.4958, 0.5766], ["C", 0.9978, 0.8334, 0.5795], ["C", 0.997, 0.3372, 0.5773], ["Si", 0.1664, 0.6667, 0.5366], ["Si", 0.3331, 0.0001, 0.536], ["Si", 0.1657, 0.1665, 0.5352], ["Si", 0.3336, 0.5007, 0.5358], ["Si", 0.4998, 0.8339, 0.5366], ["Si", 0.5005, 0.3346, 0.5362], ["Si", 0.666, 0.667, 0.5363], ["Si", 0.8326, 0.0002, 0.5374], ["Si", 0.6673, 0.1667, 0.5366], ["Si", 0.8316, 0.4986, 0.5363], ["Si", 0.9998, 0.8336, 0.5372], ["Si", 0.9987, 0.3339, 0.5364], ["C", 0.1667, 0.5, 0.5229], ["C", 0.3333, 0.8333, 0.5229], ["C", 0.1667, 1.0, 0.5229], ["C", 0.3333, 0.3333, 0.5229], ["C", 0.5, 0.6667, 0.5229], ["C", 0.5, 0.1667, 0.5229], ["C", 0.6667, 0.5, 0.5229], ["C", 0.8333, 0.8333, 0.5229], ["C", 0.6667, 1.0, 0.5229], ["C", 0.8333, 0.3333, 0.5229], ["C", 0.0, 0.6667, 0.5229], ["C", 0.0, 0.1667, 0.5229], ["Si", 0.1667, 0.5, 0.4821], ["Si", 0.3333, 0.8333, 0.4821], ["Si", 0.1667, 1.0, 0.4821], ["Si", 0.3333, 0.3333, 0.4821], ["Si", 0.5, 0.6667, 0.4821], ["Si", 0.5, 0.1667, 0.4821], ["Si", 0.6667, 0.5, 0.4821], ["Si", 0.8333, 0.8333, 0.4821], ["Si", 0.6667, 1.0, 0.4821], ["Si", 0.8333, 0.3333, 0.4821], ["Si", 0.0, 0.6667, 0.4821], ["Si", 0.0, 0.1667, 0.4821], ["C", 0.1667, 0.6667, 0.4685], ["C", 0.3333, 0.0, 0.4685], ["C", 0.1667, 0.1667, 0.4685], ["C", 0.3333, 0.5, 0.4685], ["C", 0.5, 0.8333, 0.4685], ["C", 0.5, 0.3333, 0.4685], ["C", 0.6667, 0.6667, 0.4685], ["C", 0.8333, 0.0, 0.4685], ["C", 0.6667, 0.1667, 0.4685], ["C", 0.8333, 0.5, 0.4685], ["C", 0.0, 0.8333, 0.4685], ["C", 0.0, 0.3333, 0.4685], ["Si", 0.1667, 0.6667, 0.4278], ["Si", 0.3333, 0.0, 0.4278], ["Si", 0.1667, 0.1667, 0.4278], ["Si", 0.3333, 0.5, 0.4278], ["Si", 0.5, 0.8333, 0.4278], ["Si", 0.5, 0.3333, 0.4278], ["Si", 0.6667, 0.6667, 0.4278], ["Si", 0.8333, 0.0, 0.4278], ["Si", 0.6667, 0.1667, 0.4278], ["Si", 0.8333, 0.5, 0.4278], ["Si", 0.0, 0.8333, 0.4278], ["Si", 0.0, 0.3333, 0.4278], ["C", 1.0, 0.5, 0.4144], ["C", 0.1667, 0.8333, 0.4144], ["C", 0.0, 0.0, 0.4144], ["C", 0.1667, 0.3333, 0.4144], ["C", 0.3333, 0.6667, 0.4144], ["C", 0.3333, 0.1667, 0.4144], ["C", 0.5, 0.5, 0.4144], ["C", 0.6667, 0.8333, 0.4144], ["C", 0.5, 1.0, 0.4144], ["C", 0.6667, 0.3333, 0.4144], ["C", 0.8333, 0.6667, 0.4144], ["C", 0.8333, 0.1667, 0.4144], ["Si", 1.0, 0.5, 0.3736], ["Si", 0.1667, 0.8333, 0.3736], ["Si", 0.0, 0.0, 0.3736], ["Si", 0.1667, 0.3333, 0.3736], ["Si", 0.3333, 0.6667, 0.3736], ["Si", 0.3333, 0.1667, 0.3736], ["Si", 0.5, 0.5, 0.3736], ["Si", 0.6667, 0.8333, 0.3736], ["Si", 0.5, 1.0, 0.3736], ["Si", 0.6667, 0.3333, 0.3736], ["Si", 0.8333, 0.6667, 0.3736], ["Si", 0.8333, 0.1667, 0.3736], ["C", 0.1667, 0.6667, 0.36], ["C", 0.3333, 0.0, 0.36], ["C", 0.1667, 0.1667, 0.36], ["C", 0.3333, 0.5, 0.36], ["C", 0.5, 0.8333, 0.36], ["C", 0.5, 0.3333, 0.36], ["C", 0.6667, 0.6667, 0.36], ["C", 0.8333, 0.0, 0.36], ["C", 0.6667, 0.1667, 0.36], ["C", 0.8333, 0.5, 0.36], ["C", 0.0, 0.8333, 0.36], ["C", 0.0, 0.3333, 0.36], ["H", 0.1667, 0.6667, 0.3369], ["H", 0.3333, 0.0, 0.3369], ["H", 0.1667, 0.1667, 0.3369], ["H", 0.3333, 0.5, 0.3369], ["H", 0.5, 0.8333, 0.3369], ["H", 0.5, 0.3333, 0.3369], ["H", 0.6667, 0.6667, 0.3369], ["H", 0.8333, 0.0, 0.3369], ["H", 0.6667, 0.1667, 0.3369], ["H", 0.8333, 0.5, 0.3369], ["H", 0.0, 0.8333, 0.3369], ["H", 0.0, 0.3333, 0.3369], ["Si", 0.0013, 0.5015, 0.0007], ["Si", 0.1662, 0.8314, 0.0015], ["Si", 0.9979, 0.9951, 0.9987], ["Si", 0.1782, 0.3427, 0.9972], ["Si", 0.332, 0.6671, 0.0003], ["Si", 0.3364, 0.1679, 0.9995], ["Si", 0.513, 0.5059, 0.0], ["Si", 0.6636, 0.8306, 0.0007], ["Si", 0.497, 0.0021, 0.9989], ["Si", 0.6717, 0.3365, 0.0005], ["Si", 0.8399, 0.6677, 0.0012], ["Si", 0.8325, 0.1624, 0.9995], ["C", 0.1673, 0.6659, 0.0148], ["C", 0.3325, 0.0003, 0.0136], ["C", 0.1672, 0.1687, 0.0107], ["C", 0.3415, 0.504, 0.013], ["C", 0.4985, 0.836, 0.0129], ["C", 0.5028, 0.3347, 0.0132], ["C", 0.6739, 0.6702, 0.0144], ["C", 0.8331, 0.9977, 0.0132], ["C", 0.6671, 0.1662, 0.0128], ["C", 0.8358, 0.5003, 0.0148], ["C", 0.0026, 0.8351, 0.0146], ["C", 0.0038, 0.3333, 0.0112], ["Si", 0.1667, 0.6665, 0.0548], ["Si", 0.3332, 0.0, 0.0543], ["Si", 0.1666, 0.1673, 0.0532], ["Si", 0.3347, 0.5004, 0.0539], ["Si", 0.4994, 0.8341, 0.054], ["Si", 0.5003, 0.3336, 0.0541], ["Si", 0.668, 0.6673, 0.0547], ["Si", 0.8333, 0.9994, 0.0541], ["Si", 0.6665, 0.1663, 0.054], ["Si", 0.8337, 0.5001, 0.0548], ["Si", 0.0003, 0.8339, 0.0547], ["Si", 0.001, 0.3333, 0.0534], ["C", 0.1667, 0.5, 0.0677], ["C", 0.3333, 0.8333, 0.0677], ["C", 0.1667, 1.0, 0.0677], ["C", 0.3333, 0.3333, 0.0677], ["C", 0.5, 0.6667, 0.0677], ["C", 0.5, 0.1667, 0.0677], ["C", 0.6667, 0.5, 0.0677], ["C", 0.8333, 0.8333, 0.0677], ["C", 0.6667, 1.0, 0.0677], ["C", 0.8333, 0.3333, 0.0677], ["C", 0.0, 0.6667, 0.0677], ["C", 0.0, 0.1667, 0.0677], ["Si", 0.1667, 0.5, 0.1085], ["Si", 0.3333, 0.8333, 0.1085], ["Si", 0.1667, 1.0, 0.1085], ["Si", 0.3333, 0.3333, 0.1085], ["Si", 0.5, 0.6667, 0.1085], ["Si", 0.5, 0.1667, 0.1085], ["Si", 0.6667, 0.5, 0.1085], ["Si", 0.8333, 0.8333, 0.1085], ["Si", 0.6667, 1.0, 0.1085], ["Si", 0.8333, 0.3333, 0.1085], ["Si", 0.0, 0.6667, 0.1085], ["Si", 0.0, 0.1667, 0.1085], ["C", 0.1667, 0.6667, 0.1221], ["C", 0.3333, 0.0, 0.1221], ["C", 0.1667, 0.1667, 0.1221], ["C", 0.3333, 0.5, 0.1221], ["C", 0.5, 0.8333, 0.1221], ["C", 0.5, 0.3333, 0.1221], ["C", 0.6667, 0.6667, 0.1221], ["C", 0.8333, 0.0, 0.1221], ["C", 0.6667, 0.1667, 0.1221], ["C", 0.8333, 0.5, 0.1221], ["C", 0.0, 0.8333, 0.1221], ["C", 0.0, 0.3333, 0.1221], ["Si", 0.1667, 0.6667, 0.1628], ["Si", 0.3333, 0.0, 0.1628], ["Si", 0.1667, 0.1667, 0.1628], ["Si", 0.3333, 0.5, 0.1628], ["Si", 0.5, 0.8333, 0.1628], ["Si", 0.5, 0.3333, 0.1628], ["Si", 0.6667, 0.6667, 0.1628], ["Si", 0.8333, 0.0, 0.1628], ["Si", 0.6667, 0.1667, 0.1628], ["Si", 0.8333, 0.5, 0.1628], ["Si", 0.0, 0.8333, 0.1628], ["Si", 0.0, 0.3333, 0.1628], ["C", 1.0, 0.5, 0.1763], ["C", 0.1667, 0.8333, 0.1763], ["C", 0.0, 0.0, 0.1763], ["C", 0.1667, 0.3333, 0.1763], ["C", 0.3333, 0.6667, 0.1763], ["C", 0.3333, 0.1667, 0.1763], ["C", 0.5, 0.5, 0.1763], ["C", 0.6667, 0.8333, 0.1763], ["C", 0.5, 1.0, 0.1763], ["C", 0.6667, 0.3333, 0.1763], ["C", 0.8333, 0.6667, 0.1763], ["C", 0.8333, 0.1667, 0.1763], ["Si", 1.0, 0.5, 0.2171], ["Si", 0.1667, 0.8333, 0.2171], ["Si", 0.0, 0.0, 0.2171], ["Si", 0.1667, 0.3333, 0.2171], ["Si", 0.3333, 0.6667, 0.2171], ["Si", 0.3333, 0.1667, 0.2171], ["Si", 0.5, 0.5, 0.2171], ["Si", 0.6667, 0.8333, 0.2171], ["Si", 0.5, 1.0, 0.2171], ["Si", 0.6667, 0.3333, 0.2171], ["Si", 0.8333, 0.6667, 0.2171], ["Si", 0.8333, 0.1667, 0.2171], ["C", 0.1667, 0.6667, 0.2307], ["C", 0.3333, 0.0, 0.2307], ["C", 0.1667, 0.1667, 0.2307], ["C", 0.3333, 0.5, 0.2307], ["C", 0.5, 0.8333, 0.2307], ["C", 0.5, 0.3333, 0.2307], ["C", 0.6667, 0.6667, 0.2307], ["C", 0.8333, 0.0, 0.2307], ["C", 0.6667, 0.1667, 0.2307], ["C", 0.8333, 0.5, 0.2307], ["C", 0.0, 0.8333, 0.2307], ["C", 0.0, 0.3333, 0.2307], ["H", 0.1667, 0.6667, 0.2537], ["H", 0.3333, 0.0, 0.2537], ["H", 0.1667, 0.1667, 0.2537], ["H", 0.3333, 0.5, 0.2537], ["H", 0.5, 0.8333, 0.2537], ["H", 0.5, 0.3333, 0.2537], ["H", 0.6667, 0.6667, 0.2537], ["H", 0.8333, 0.0, 0.2537], ["H", 0.6667, 0.1667, 0.2537], ["H", 0.8333, 0.5, 0.2537], ["H", 0.0, 0.8333, 0.2537], ["H", 0.0, 0.3333, 0.2537], ["O", 0.3475, 0.6636, 0.6255], ["O", 0.4337, 0.1501, 0.6693], ["O", 0.2498, 0.1215, 0.8734], ["Si", 0.7566, 0.2475, 0.7938], ["O", 0.3784, 0.1002, 0.8277], ["Si", 0.2369, 0.1023, 0.8385], ["O", 0.5418, 0.4325, 0.7565], ["O", 0.2776, 0.984, 0.9219], ["Si", 0.4078, 0.0841, 0.943], ["O", 0.7816, 0.4076, 0.7251], ["O", 0.3496, 0.1654, 0.9644], ["O", 0.7018, 0.9904, 0.9153], ["Si", 0.0085, 0.668, 0.9523], ["O", 0.818, 0.1383, 0.9649], ["Si", 0.1859, 0.2001, 0.6361], ["O", 0.0035, 0.5225, 0.9653], ["Si", 0.3416, 0.8184, 0.8641], ["O", 0.1117, 0.3519, 0.8653], ["Si", 0.8263, 0.043, 0.7737], ["O", 0.0456, 0.5691, 0.707], ["Si", 0.7542, 0.7802, 0.7332], ["O", 0.3493, 0.9326, 0.7817], ["O", 0.9945, 0.121, 0.782], ["O", 0.2535, 0.8074, 0.6826], ["O", 0.1983, 0.846, 0.6257], ["O", 0.3122, 0.6559, 0.9653], ["O", 0.7587, 0.3958, 0.7852], ["Si", 0.1837, 0.873, 0.7707], ["O", 0.2176, 0.8575, 0.8728], ["O", 0.4896, 0.52, 0.6256], ["O", 0.6018, 0.1239, 0.8059], ["O", 0.3673, 0.4531, 0.7169], ["O", 0.8647, 0.6656, 0.966], ["Ti", 0.9107, 0.9285, 0.9267], ["Si", 0.8307, 0.1746, 0.6634], ["Si", 0.6496, 0.9795, 0.8816], ["O", 0.7468, 0.1428, 0.8689], ["O", 0.146, 0.972, 0.6704], ["O", 0.5533, 0.5298, 0.9654], ["Si", 0.5991, 0.6715, 0.944], ["O", 0.8728, 0.0563, 0.673], ["Ti", 0.2865, 0.1466, 0.6912], ["O", 0.6717, 0.8725, 0.8592], ["O", 0.0975, 0.0785, 0.7134], ["O", 0.6645, 0.1335, 0.6684], ["Si", 0.7804, 0.9166, 0.8315], ["Si", 0.9165, 0.5826, 0.8886], ["O", 0.8103, 0.7875, 0.8221], ["Si", 0.4355, 0.0057, 0.8112], ["O", 0.9869, 0.4861, 0.8779], ["Si", 0.884, 0.5692, 0.6455], ["O", 0.5274, 0.1927, 0.9199], ["O", 0.8395, 0.8076, 0.7029], ["Si", 0.8881, 0.4352, 0.698], ["Si", 0.4353, 0.6225, 0.7089], ["O", 0.7976, 0.6234, 0.6247], ["O", 0.4775, 0.9121, 0.8852], ["Si", 0.3863, 0.3526, 0.7408], ["O", 0.7271, 0.9541, 0.8015], ["O", 0.0944, 0.9438, 0.8339], ["Si", 0.554, 0.1541, 0.6479], ["Ti", 0.9668, 0.7656, 0.8256], ["O", 0.1481, 0.8097, 0.9662], ["Ti", 0.9261, 0.2331, 0.8509], ["O", 0.7983, 0.6794, 0.7522], ["Si", 0.8322, 0.1404, 0.9302], ["O", 0.1779, 0.8075, 0.7384], ["O", 0.8831, 0.2933, 0.818], ["O", 0.4705, 0.6499, 0.6744], ["O", 0.6395, 0.8081, 0.9659], ["O", 0.8329, 0.2845, 0.9203], ["O", 0.2568, 0.2977, 0.7636], ["O", 0.6322, 0.8032, 0.6271], ["O", 0.3172, 0.1829, 0.6223], ["O", 0.2111, 0.378, 0.9621], ["Si", 0.1958, 0.9727, 0.8922], ["O", 0.9218, 0.314, 0.6845], ["O", 0.6852, 0.3496, 0.9657], ["O", 0.993, 0.7129, 0.6626], ["O", 0.7973, 0.935, 0.7473], ["O", 0.4024, 0.8687, 0.8317], ["O", 0.2155, 0.2057, 0.8162], ["O", 0.4938, 0.017, 0.6253], ["O", 0.0091, 0.6685, 0.9178], ["O", 0.3849, 0.219, 0.724], ["O", 0.3249, 0.6759, 0.7195], ["O", 0.2719, 0.6453, 0.8672], ["O", 0.0597, 0.7518, 0.7921], ["O", 0.6357, 0.2989, 0.6263], ["Si", 0.4859, 0.6593, 0.6402], ["Si", 0.1581, 0.8349, 0.6593], ["O", 0.8494, 0.1913, 0.6278], ["O", 0.7902, 0.1711, 0.7666], ["O", 0.478, 0.0093, 0.9635], ["O", 0.0286, 0.9164, 0.9012], ["O", 0.9234, 0.0672, 0.8421], ["Si", 0.1585, 0.1566, 0.783], ["Si", 0.2854, 0.5283, 0.9423], ["Si", 0.1447, 0.4984, 0.8819], ["O", 0.8009, 0.4606, 0.6714], ["O", 0.9803, 0.9667, 0.9638], ["O", 0.1645, 0.0156, 0.7713], ["O", 0.037, 0.0464, 0.6263], ["O", 0.7397, 0.746, 0.9232], ["O", 0.4451, 0.6002, 0.9266], ["Si", 0.1989, 0.7138, 0.7129], ["O", 0.5834, 0.7063, 0.7268], ["O", 0.9219, 0.6693, 0.8599], ["O", 0.9663, 0.1218, 0.92], ["O", 0.1695, 0.3312, 0.6225], ["Ti", 0.7286, 0.4835, 0.7546], ["Ti", 0.9755, 0.9755, 0.6873], ["Ti", 0.7025, 0.3405, 0.9269], ["O", 0.1764, 0.4996, 0.916], ["O", 0.9757, 0.5144, 0.6257], ["O", 0.2244, 0.2468, 0.669], ["O", 0.7526, 0.4833, 0.9005]]}, "structure_after_r2scan": {"lattice_angstrom": [[9.228, 5.328, 0.0], [-9.228, 5.328, 0.0], [0.0, 0.0, 46.398]], "sites_fractional": [["Si", 0.9941, 0.5014, 0.5908], ["Si", 0.1706, 0.8356, 0.5913], ["Si", 0.0025, 0.0046, 0.5914], ["Si", 0.1654, 0.3365, 0.5878], ["Si", 0.3322, 0.6658, 0.5906], ["Si", 0.3298, 0.1689, 0.5879], ["Si", 0.4966, 0.5005, 0.5903], ["Si", 0.6606, 0.8296, 0.5921], ["Si", 0.4981, 0.0026, 0.5906], ["Si", 0.6596, 0.3264, 0.591], ["Si", 0.8248, 0.6593, 0.5904], ["Si", 0.8348, 0.1701, 0.5927], ["C", 0.1651, 0.6665, 0.578], ["C", 0.332, 0.0016, 0.5765], ["C", 0.1629, 0.1672, 0.5748], ["C", 0.3324, 0.5015, 0.5759], ["C", 0.4978, 0.8349, 0.5776], ["C", 0.4992, 0.3351, 0.577], ["C", 0.6643, 0.6671, 0.577], ["C", 0.831, 0.9992, 0.5798], ["C", 0.6674, 0.1656, 0.5773], ["C", 0.8268, 0.4953, 0.5767], ["C", 0.9981, 0.8321, 0.5796], ["C", 0.9972, 0.336, 0.5775], ["Si", 0.1666, 0.6664, 0.5368], ["Si", 0.333, 0.9999, 0.5361], ["Si", 0.1657, 0.1663, 0.5354], ["Si", 0.3334, 0.5005, 0.5359], ["Si", 0.4998, 0.8338, 0.5367], ["Si", 0.5005, 0.3343, 0.5363], ["Si", 0.6662, 0.6667, 0.5364], ["Si", 0.8325, 0.9996, 0.5374], ["Si", 0.6674, 0.1665, 0.5367], ["Si", 0.8316, 0.4983, 0.5363], ["Si", 0.9998, 0.8333, 0.5372], ["Si", 0.9988, 0.3338, 0.5365], ["C", 0.1667, 0.5, 0.5229], ["C", 0.3333, 0.8333, 0.5229], ["C", 0.1667, 1.0, 0.5229], ["C", 0.3333, 0.3333, 0.5229], ["C", 0.5, 0.6667, 0.5229], ["C", 0.5, 0.1667, 0.5229], ["C", 0.6667, 0.5, 0.5229], ["C", 0.8333, 0.8333, 0.5229], ["C", 0.6667, 1.0, 0.5229], ["C", 0.8333, 0.3333, 0.5229], ["C", 0.0, 0.6667, 0.5229], ["C", 0.0, 0.1667, 0.5229], ["Si", 0.1667, 0.5, 0.4821], ["Si", 0.3333, 0.8333, 0.4821], ["Si", 0.1667, 1.0, 0.4821], ["Si", 0.3333, 0.3333, 0.4821], ["Si", 0.5, 0.6667, 0.4821], ["Si", 0.5, 0.1667, 0.4821], ["Si", 0.6667, 0.5, 0.4821], ["Si", 0.8333, 0.8333, 0.4821], ["Si", 0.6667, 1.0, 0.4821], ["Si", 0.8333, 0.3333, 0.4821], ["Si", 0.0, 0.6667, 0.4821], ["Si", 0.0, 0.1667, 0.4821], ["C", 0.1667, 0.6667, 0.4685], ["C", 0.3333, 0.0, 0.4685], ["C", 0.1667, 0.1667, 0.4685], ["C", 0.3333, 0.5, 0.4685], ["C", 0.5, 0.8333, 0.4685], ["C", 0.5, 0.3333, 0.4685], ["C", 0.6667, 0.6667, 0.4685], ["C", 0.8333, 0.0, 0.4685], ["C", 0.6667, 0.1667, 0.4685], ["C", 0.8333, 0.5, 0.4685], ["C", 0.0, 0.8333, 0.4685], ["C", 0.0, 0.3333, 0.4685], ["Si", 0.1667, 0.6667, 0.4278], ["Si", 0.3333, 0.0, 0.4278], ["Si", 0.1667, 0.1667, 0.4278], ["Si", 0.3333, 0.5, 0.4278], ["Si", 0.5, 0.8333, 0.4278], ["Si", 0.5, 0.3333, 0.4278], ["Si", 0.6667, 0.6667, 0.4278], ["Si", 0.8333, 0.0, 0.4278], ["Si", 0.6667, 0.1667, 0.4278], ["Si", 0.8333, 0.5, 0.4278], ["Si", 0.0, 0.8333, 0.4278], ["Si", 0.0, 0.3333, 0.4278], ["C", 1.0, 0.5, 0.4144], ["C", 0.1667, 0.8333, 0.4144], ["C", 0.0, 0.0, 0.4144], ["C", 0.1667, 0.3333, 0.4144], ["C", 0.3333, 0.6667, 0.4144], ["C", 0.3333, 0.1667, 0.4144], ["C", 0.5, 0.5, 0.4144], ["C", 0.6667, 0.8333, 0.4144], ["C", 0.5, 1.0, 0.4144], ["C", 0.6667, 0.3333, 0.4144], ["C", 0.8333, 0.6667, 0.4144], ["C", 0.8333, 0.1667, 0.4144], ["Si", 1.0, 0.5, 0.3736], ["Si", 0.1667, 0.8333, 0.3736], ["Si", 0.0, 0.0, 0.3736], ["Si", 0.1667, 0.3333, 0.3736], ["Si", 0.3333, 0.6667, 0.3736], ["Si", 0.3333, 0.1667, 0.3736], ["Si", 0.5, 0.5, 0.3736], ["Si", 0.6667, 0.8333, 0.3736], ["Si", 0.5, 1.0, 0.3736], ["Si", 0.6667, 0.3333, 0.3736], ["Si", 0.8333, 0.6667, 0.3736], ["Si", 0.8333, 0.1667, 0.3736], ["C", 0.1667, 0.6667, 0.36], ["C", 0.3333, 0.0, 0.36], ["C", 0.1667, 0.1667, 0.36], ["C", 0.3333, 0.5, 0.36], ["C", 0.5, 0.8333, 0.36], ["C", 0.5, 0.3333, 0.36], ["C", 0.6667, 0.6667, 0.36], ["C", 0.8333, 0.0, 0.36], ["C", 0.6667, 0.1667, 0.36], ["C", 0.8333, 0.5, 0.36], ["C", 0.0, 0.8333, 0.36], ["C", 0.0, 0.3333, 0.36], ["H", 0.1667, 0.6667, 0.3369], ["H", 0.3333, 0.0, 0.3369], ["H", 0.1667, 0.1667, 0.3369], ["H", 0.3333, 0.5, 0.3369], ["H", 0.5, 0.8333, 0.3369], ["H", 0.5, 0.3333, 0.3369], ["H", 0.6667, 0.6667, 0.3369], ["H", 0.8333, 0.0, 0.3369], ["H", 0.6667, 0.1667, 0.3369], ["H", 0.8333, 0.5, 0.3369], ["H", 0.0, 0.8333, 0.3369], ["H", 0.0, 0.3333, 0.3369], ["Si", 0.0006, 0.4993, 0.001], ["Si", 0.1653, 0.8293, 0.0016], ["Si", 0.9962, 0.9926, 0.9987], ["Si", 0.1774, 0.3401, 0.9977], ["Si", 0.3309, 0.6647, 0.0006], ["Si", 0.3359, 0.1659, 0.9997], ["Si", 0.5117, 0.5037, 0.0003], ["Si", 0.6625, 0.8284, 0.0007], ["Si", 0.4967, 1.0, 0.9992], ["Si", 0.6709, 0.3344, 0.0005], ["Si", 0.839, 0.6657, 0.0012], ["Si", 0.8328, 0.1612, 0.9997], ["C", 0.1668, 0.6643, 0.0149], ["C", 0.3319, 0.9985, 0.0137], ["C", 0.1665, 0.1663, 0.0107], ["C", 0.3408, 0.5021, 0.0134], ["C", 0.4979, 0.834, 0.0129], ["C", 0.502, 0.3327, 0.0133], ["C", 0.6733, 0.6686, 0.0145], ["C", 0.8321, 0.996, 0.0132], ["C", 0.6671, 0.1647, 0.0128], ["C", 0.8348, 0.4983, 0.0148], ["C", 0.002, 0.8335, 0.0146], ["C", 0.0033, 0.3317, 0.0115], ["Si", 0.1666, 0.6662, 0.0548], ["Si", 0.3329, 0.9995, 0.0543], ["Si", 0.1663, 0.1666, 0.0532], ["Si", 0.3347, 0.5002, 0.054], ["Si", 0.4993, 0.8338, 0.054], ["Si", 0.5002, 0.3333, 0.0541], ["Si", 0.6682, 0.6671, 0.0546], ["Si", 0.833, 0.9988, 0.054], ["Si", 0.6665, 0.166, 0.0539], ["Si", 0.8334, 0.4997, 0.0548], ["Si", 0.0001, 0.8336, 0.0546], ["Si", 0.0009, 0.333, 0.0535], ["C", 0.1667, 0.5, 0.0677], ["C", 0.3333, 0.8333, 0.0677], ["C", 0.1667, 1.0, 0.0677], ["C", 0.3333, 0.3333, 0.0677], ["C", 0.5, 0.6667, 0.0677], ["C", 0.5, 0.1667, 0.0677], ["C", 0.6667, 0.5, 0.0677], ["C", 0.8333, 0.8333, 0.0677], ["C", 0.6667, 1.0, 0.0677], ["C", 0.8333, 0.3333, 0.0677], ["C", 0.0, 0.6667, 0.0677], ["C", 0.0, 0.1667, 0.0677], ["Si", 0.1667, 0.5, 0.1085], ["Si", 0.3333, 0.8333, 0.1085], ["Si", 0.1667, 1.0, 0.1085], ["Si", 0.3333, 0.3333, 0.1085], ["Si", 0.5, 0.6667, 0.1085], ["Si", 0.5, 0.1667, 0.1085], ["Si", 0.6667, 0.5, 0.1085], ["Si", 0.8333, 0.8333, 0.1085], ["Si", 0.6667, 1.0, 0.1085], ["Si", 0.8333, 0.3333, 0.1085], ["Si", 0.0, 0.6667, 0.1085], ["Si", 0.0, 0.1667, 0.1085], ["C", 0.1667, 0.6667, 0.1221], ["C", 0.3333, 0.0, 0.1221], ["C", 0.1667, 0.1667, 0.1221], ["C", 0.3333, 0.5, 0.1221], ["C", 0.5, 0.8333, 0.1221], ["C", 0.5, 0.3333, 0.1221], ["C", 0.6667, 0.6667, 0.1221], ["C", 0.8333, 0.0, 0.1221], ["C", 0.6667, 0.1667, 0.1221], ["C", 0.8333, 0.5, 0.1221], ["C", 0.0, 0.8333, 0.1221], ["C", 0.0, 0.3333, 0.1221], ["Si", 0.1667, 0.6667, 0.1628], ["Si", 0.3333, 0.0, 0.1628], ["Si", 0.1667, 0.1667, 0.1628], ["Si", 0.3333, 0.5, 0.1628], ["Si", 0.5, 0.8333, 0.1628], ["Si", 0.5, 0.3333, 0.1628], ["Si", 0.6667, 0.6667, 0.1628], ["Si", 0.8333, 0.0, 0.1628], ["Si", 0.6667, 0.1667, 0.1628], ["Si", 0.8333, 0.5, 0.1628], ["Si", 0.0, 0.8333, 0.1628], ["Si", 0.0, 0.3333, 0.1628], ["C", 1.0, 0.5, 0.1763], ["C", 0.1667, 0.8333, 0.1763], ["C", 0.0, 0.0, 0.1763], ["C", 0.1667, 0.3333, 0.1763], ["C", 0.3333, 0.6667, 0.1763], ["C", 0.3333, 0.1667, 0.1763], ["C", 0.5, 0.5, 0.1763], ["C", 0.6667, 0.8333, 0.1763], ["C", 0.5, 1.0, 0.1763], ["C", 0.6667, 0.3333, 0.1763], ["C", 0.8333, 0.6667, 0.1763], ["C", 0.8333, 0.1667, 0.1763], ["Si", 1.0, 0.5, 0.2171], ["Si", 0.1667, 0.8333, 0.2171], ["Si", 0.0, 0.0, 0.2171], ["Si", 0.1667, 0.3333, 0.2171], ["Si", 0.3333, 0.6667, 0.2171], ["Si", 0.3333, 0.1667, 0.2171], ["Si", 0.5, 0.5, 0.2171], ["Si", 0.6667, 0.8333, 0.2171], ["Si", 0.5, 1.0, 0.2171], ["Si", 0.6667, 0.3333, 0.2171], ["Si", 0.8333, 0.6667, 0.2171], ["Si", 0.8333, 0.1667, 0.2171], ["C", 0.1667, 0.6667, 0.2307], ["C", 0.3333, 0.0, 0.2307], ["C", 0.1667, 0.1667, 0.2307], ["C", 0.3333, 0.5, 0.2307], ["C", 0.5, 0.8333, 0.2307], ["C", 0.5, 0.3333, 0.2307], ["C", 0.6667, 0.6667, 0.2307], ["C", 0.8333, 0.0, 0.2307], ["C", 0.6667, 0.1667, 0.2307], ["C", 0.8333, 0.5, 0.2307], ["C", 0.0, 0.8333, 0.2307], ["C", 0.0, 0.3333, 0.2307], ["H", 0.1667, 0.6667, 0.2537], ["H", 0.3333, 0.0, 0.2537], ["H", 0.1667, 0.1667, 0.2537], ["H", 0.3333, 0.5, 0.2537], ["H", 0.5, 0.8333, 0.2537], ["H", 0.5, 0.3333, 0.2537], ["H", 0.6667, 0.6667, 0.2537], ["H", 0.8333, 0.0, 0.2537], ["H", 0.6667, 0.1667, 0.2537], ["H", 0.8333, 0.5, 0.2537], ["H", 0.0, 0.8333, 0.2537], ["H", 0.0, 0.3333, 0.2537], ["O", 0.3486, 0.6604, 0.6259], ["O", 0.4395, 0.1563, 0.6692], ["O", 0.2474, 0.1099, 0.874], ["Si", 0.7636, 0.2369, 0.7951], ["O", 0.3861, 0.0921, 0.8297], ["Si", 0.2411, 0.0904, 0.8392], ["O", 0.5459, 0.4156, 0.757], ["O", 0.2737, 0.9769, 0.9231], ["Si", 0.4065, 0.0802, 0.9434], ["O", 0.7833, 0.3918, 0.7252], ["O", 0.3503, 0.1633, 0.9646], ["O", 0.7147, 0.9799, 0.9167], ["Si", 0.0073, 0.6635, 0.9525], ["O", 0.8238, 0.1389, 0.9651], ["Si", 0.1839, 0.1956, 0.6361], ["O", 0.0021, 0.5183, 0.9656], ["Si", 0.3468, 0.8088, 0.8661], ["O", 0.1137, 0.3409, 0.8667], ["Si", 0.8293, 0.0285, 0.7756], ["O", 0.0461, 0.5641, 0.7079], ["Si", 0.7566, 0.7676, 0.7337], ["O", 0.3534, 0.9197, 0.784], ["O", 0.9981, 0.1039, 0.7832], ["O", 0.2562, 0.7974, 0.6826], ["O", 0.1985, 0.8435, 0.6261], ["O", 0.3108, 0.6505, 0.9656], ["O", 0.769, 0.3867, 0.786], ["Si", 0.1914, 0.8624, 0.7714], ["O", 0.2247, 0.8505, 0.8747], ["O", 0.4904, 0.5163, 0.6255], ["O", 0.6072, 0.1163, 0.8069], ["O", 0.3748, 0.4395, 0.7169], ["O", 0.8639, 0.6617, 0.966], ["Ti", 0.9071, 0.9239, 0.9266], ["Si", 0.8321, 0.1704, 0.6631], ["Si", 0.6547, 0.9624, 0.8831], ["O", 0.7491, 0.1243, 0.8698], ["O", 0.1528, 0.9671, 0.672], ["O", 0.5524, 0.5254, 0.9657], ["Si", 0.5978, 0.6663, 0.9443], ["O", 0.871, 0.051, 0.6736], ["Ti", 0.2899, 0.1443, 0.6912], ["O", 0.6787, 0.8552, 0.8612], ["O", 0.0979, 0.0758, 0.7138], ["O", 0.6674, 0.134, 0.6686], ["Si", 0.7867, 0.9026, 0.8333], ["Si", 0.9181, 0.5734, 0.8889], ["O", 0.816, 0.775, 0.8225], ["Si", 0.4423, 0.9971, 0.8131], ["O", 0.9875, 0.4755, 0.8787], ["Si", 0.8854, 0.5669, 0.6457], ["O", 0.5236, 0.1865, 0.9197], ["O", 0.8447, 0.805, 0.7037], ["Si", 0.8911, 0.43, 0.6978], ["Si", 0.4384, 0.6089, 0.7088], ["O", 0.8012, 0.624, 0.6251], ["O", 0.4829, 0.8942, 0.8878], ["Si", 0.39, 0.3386, 0.7414], ["O", 0.732, 0.9448, 0.8041], ["O", 0.1032, 0.9294, 0.8335], ["Si", 0.5583, 0.1561, 0.6478], ["Ti", 0.9722, 0.752, 0.8252], ["O", 0.1461, 0.8052, 0.9664], ["Ti", 0.9302, 0.2172, 0.8523], ["O", 0.8005, 0.6639, 0.7518], ["Si", 0.8394, 0.1388, 0.9306], ["O", 0.1918, 0.8012, 0.7389], ["O", 0.888, 0.279, 0.8196], ["O", 0.473, 0.6396, 0.6745], ["O", 0.6365, 0.8026, 0.966], ["O", 0.8275, 0.2747, 0.9199], ["O", 0.261, 0.2871, 0.7644], ["O", 0.6325, 0.8, 0.6273], ["O", 0.3167, 0.1808, 0.6226], ["O", 0.2118, 0.3733, 0.9627], ["Si", 0.1938, 0.9626, 0.8932], ["O", 0.9274, 0.3126, 0.6835], ["O", 0.6836, 0.3439, 0.9656], ["O", 0.9952, 0.7092, 0.6633], ["O", 0.795, 0.916, 0.75], ["O", 0.4134, 0.8635, 0.8342], ["O", 0.2205, 0.1937, 0.8168], ["O", 0.4957, 0.0182, 0.6255], ["O", 0.0094, 0.6609, 0.918], ["O", 0.3827, 0.2012, 0.7251], ["O", 0.3247, 0.6587, 0.7191], ["O", 0.2726, 0.6347, 0.8679], ["O", 0.0633, 0.7379, 0.7915], ["O", 0.6396, 0.3005, 0.6264], ["Si", 0.487, 0.655, 0.6401], ["Si", 0.1609, 0.8289, 0.6598], ["O", 0.8498, 0.1863, 0.6278], ["O", 0.796, 0.158, 0.7681], ["O", 0.4777, 0.006, 0.9637], ["O", 0.0252, 0.9061, 0.9015], ["O", 0.9306, 0.0518, 0.8441], ["Si", 0.1637, 0.1444, 0.7836], ["Si", 0.2848, 0.5228, 0.9429], ["Si", 0.145, 0.4882, 0.8827], ["O", 0.8029, 0.4595, 0.6721], ["O", 0.9733, 0.9609, 0.9639], ["O", 0.1734, 0.0057, 0.7718], ["O", 0.0366, 0.041, 0.6266], ["O", 0.7385, 0.7374, 0.9236], ["O", 0.4437, 0.5948, 0.927], ["Si", 0.2039, 0.7047, 0.713], ["O", 0.5858, 0.6932, 0.7269], ["O", 0.9304, 0.6617, 0.8601], ["O", 0.9751, 0.1236, 0.9203], ["O", 0.169, 0.3275, 0.6228], ["Ti", 0.7336, 0.4689, 0.7549], ["Ti", 0.9786, 0.9732, 0.6875], ["Ti", 0.6992, 0.3339, 0.927], ["O", 0.1742, 0.4914, 0.9169], ["O", 0.9757, 0.5114, 0.6259], ["O", 0.216, 0.2359, 0.6694], ["O", 0.7531, 0.4765, 0.9002]]}, "definitions": "The barrier for holes is the channel's valence edge less the insulator's, and that for electrons is the insulator's conduction edge less the channel's. By our own rule, the glass's valence edge passes over one filled level for every 20 anions, which in oxides usually puts it 0.2 to 0.7 eV under the highest, and with nitrogen can put it further. Its conduction edge passes over up to as many empty levels that are spread over fewer than ten atoms.", "run_times": ["r²SCAN and HSE06 on the channel's crystal (8 atoms): 8 s on 16 vCPUs (Intel Xeon).", "melt, quench and vibrations of the glass with PET-MAD, 6 runs (120 atoms): 1,881 to 2,859 s each on 4 vCPUs (AMD EPYC).", "r²SCAN relaxation of the glass in the DFT code, 6 runs (120 atoms): 203 to 392 s each on 16 vCPUs (AMD EPYC).", "levels of the glass in the DFT code, once with HSE06 and twice with dielectric-dependent PBE0, 6 runs (120 atoms): 291 to 526 s each on 16 vCPUs (AMD EPYC, Intel Xeon).", "melt and quench of the insulator on the channel with PET-MAD, 10 runs (285 atoms): 1,170 to 2,251 s each on 16 vCPUs (AMD EPYC).", "r²SCAN relaxation of the stack in the DFT code, 10 runs (381 atoms): 179 to 262 s each on 16 vCPUs (AMD EPYC, Intel Xeon)."]}